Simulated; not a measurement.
{"defect": "a vacancy of O", "passivant": "Cl", "place": "1.0 Å into the β-Ga₂O₃ from interface 1, β-Ga₂O₃(-201) under amorphous SiO₂", "stack": "amorphous SiO₂ on β-Ga₂O₃(-201)", "series": ["the passivants of one O vacancy (at O145, a vacancy of O) in a stack of amorphous SiO₂ on β-Ga₂O₃(-201), by the passivant"], "model": "The clean cell has 249 atoms and is 10.6 × 10.6 Å in the plane. It repeats 14 Å of β-Ga₂O₃ and 13 Å of amorphous SiO₂, with no vacuum. The periodic stack has 14 Å of β-Ga₂O₃(-201), at its own lattice, and 13 Å of amorphous SiO₂, with two abrupt interfaces and no hydrogen. The glass was melted and quenched between the crystal's faces, with springs to keep the crystal whole, on the learned potential NEP89, and then annealed on the learned potential PET-MAD, while a restraint kept the layers from polarising along the normal. This one was chosen from 8 that r²SCAN relaxed, by their energies, gaps, built-in fields and odd coordinations. r²SCAN aged it by keeping whichever of 210 local disturbances lowered it, and relaxed its atoms and its period. In r²SCAN its highest filled orbital is a tail state, mostly on one O atom. It is one model of many possible local structures. In HSE06 the clean stack has filled states on O up to 0.4 eV over the crystal's valence edge, which can take a hole from a defect.", "method": "Plane-wave PAW DFT in our DFT code, with waves that fade out about a cutoff of 510 eV and end at 561, the one k-point (¼, ¼, ¼) and 0.01 eV of Gaussian smearing. The meta-GGA r²SCAN and the screened hybrid HSE06 each relaxed all the atoms, at a fixed lattice. The learned potential PET-MAD, which knows no charge, relaxed 46 starts of the bare defect and 46 with the passivant, and proposed their forms. Rough neutral single points, and then the relaxed states' orbitals, suggested which charges could be stable with the Fermi level between about -0.9 and 5.8 eV on HSE06's scale below. No charge past ±4 was tried, nor past ±2 in a cell that differs from the clean one only by an O atom or an added H. r²SCAN relaxed the likeliest forms, and any that were built by rule, with the charge +2, +1 or 0 when bare and +3, +2, +1, 0 or −1 with the passivant. In each charge that the bare defect or the passivated one held, it also relaxed any new form among the lowest two that another learned potential found from those forms and 32 or more distortions. For the bare and the passivated defect that search had two rounds, whose starts and forms are counted together, repeats included. The second had more and other distortions, and handed up to twice as many forms to r²SCAN. HSE06 relaxed the lowest of them, and further starts. Each charge's lowest state was then solved again with a free spin and a search for lower electronic states. A charge counts only if it stays at the defect, and its periodic images are removed by this study's own solution of Komsa and Pasquarello's model for layered dielectrics. The single points are only of the charges that HSE06 holds. So small a cell can't show a shallow level. A layer's band edges are calculated apart, in the same functional on a k-mesh, and lined up by the potential at its inner atoms. They are the bulk material's, and lack a thin layer's confinement, though a monolayer's are those of the lone sheet. A crystal's have r²SCAN's shift from spin–orbit coupling, which nothing else has, and a glass's lie in the tails of its bands. No energy has vibrations or temperature.", "known_errors": "Against 10 measured activation energies of H₂'s reaction with dangling bonds and of the H's loss, with zero-point terms, HSE06 was 0.35 eV off on average (16% of their size). That missed our marks, but beat predicting no change between like cases. The others' mean misses were: HISS 0.36 eV (17%), r²SCAN 0.39 eV (18%). At the Si and Ge of a channel, its barriers counted from H₂ in the gas were on average 0.33 eV too low (21%), and its energies to free an H atom 0.48 eV too high (18%). Some of the measured barriers count from H₂ dissolved in the oxide, which could move that first error by 0.1 eV (6%) either way. Those are all in Si, SiGe, SiC or SiO₂, and no other material's, passivant's or step's energy was checked. r²SCAN's anharmonic X–H stretches were on average 2.6% from 12 measured ones, some of them on free surfaces. That failed our check, as it did no better between like cases than predicting no change. Against 10 measured levels of dangling bonds at Si and SiC under SiO₂, HSE06 was 0.58 eV off on average (28% of the gap). That failed our check, as it did no better between like cases than predicting no change. On Si its +1/0 levels were on average 0.31 eV too low (28%), and its 0/−1 levels 0.13 eV too high (12%). On SiC those of a C adatom over a second-layer C, which may not be the measured centre, were 2.01 eV too high (62%). Against 46 measured levels of main-group defects in bulk crystals, placed in the middle of such stacks' channels, HSE06 gave a value for 43, and was 0.13 eV off on average (7% of the gap). That missed our marks, but beat predicting no change between like cases. Against 24 measured levels of transition metals placed likewise, HSE06 was 0.18 eV off on average (13% of the gap). That passed our check. Against 9 measured levels in insulators, which are less surely assigned, HSE06 gave a value for 7, and was 0.54 eV off on average (8% of the insulator's calculated gap), mostly too low. That missed our marks, but beat predicting no change between like cases. Against 36 measured valence offsets at insulators, HSE06 was 0.73 eV off on average (36% of their size), mostly too low. That missed our marks, but beat predicting no change between like cases. HSE06's isotropic hyperfine couplings were a median of 22% from 9 measured ones. That missed our marks, but beat predicting no change between like cases. This stack's HSE06 barrier for holes from β-Ga₂O₃ into amorphous SiO₂, as a mean over its interfaces, is 0.39 eV (39%) under the median of 3 laboratories' measurements, which span 0.8 eV. A 4×4 k-mesh moved r²SCAN's formation energies of seven defects by up to 0.03 eV (about 1%) in a stack on Si that is 12 Å wide, and a Si vacancy's by 0.18 eV (about 5%) in one of 11 Å. The search for forms had one round unless the method says two, and it can miss a lower one, above all in a glass. After one round, a harder search put some charge over 0.1 eV lower in r²SCAN in 18 of 70 random defects, by 0.55 eV on average (19% of those formation energies) and up to 1.3. After two, a third round did so in 8 of 50 others, by 0.47 eV on average (23% of those formation energies) and up to 1.0. A state with fewer than two unpaired electrons had our DFT code's light search for lower electronic states, and its standard one lowered none of 180 such states. In 139 defects, VASP's r²SCAN levels on the same structures differed by 0.02 eV on average (0.8% of the first layer's HSE06 gap). In 73 cases drawn at random, a wider search from another seed found a passivated form over 0.1 eV lower in r²SCAN for 21, by up to 3.44 eV (74% of its binding energy). In 69 cases, VASP's r²SCAN binding energy on the same structures differed by 0.03 eV on average (0.5%).", "notes": ["With the passivant: At a level outside the gap of β-Ga₂O₃, one of the two charges would in time give its carrier to those bands. It stays at the defect here, since this thin cell's gap is wider or its own atoms hold it."], "conventions": "Edges, levels and orbitals count from each functional's own valence edge of β-Ga₂O₃, where that layer comes nearest to the bare defect. A built-in field makes that edge vary with depth, which moves any energy that changes the charge. A binding energy is what it takes to remove the passivant, and a reaction energy is negative where passivation gives energy off. An energy at an edge or at mid-gap has the Fermi level there in β-Ga₂O₃, and each defect in its lowest held charge. Atoms keep their numbers in the clean stack, added ones follow those, and z runs across the layers. Each near atom is at its periodic image nearest the defect, so a bond may cross the cell's edge. An IAO charge is an atom's charge in our DFT code's intrinsic atomic orbitals.", "band_edges_eV": {"HSE06": {"β-Ga₂O₃": {"valence": 0.0, "conduction": 4.19}, "amorphous SiO₂": {"valence": -0.86, "conduction": 6.62}}, "HISS": {"β-Ga₂O₃": {"valence": 0.0, "conduction": 5.35}, "amorphous SiO₂": {"valence": -0.9, "conduction": 7.64}}, "TASK": {"β-Ga₂O₃": {"valence": 0.0, "conduction": 4.22}, "amorphous SiO₂": {"valence": -0.95, "conduction": 7.54}}, "r²SCAN": {"β-Ga₂O₃": {"valence": 0.0, "conduction": 3.02}, "amorphous SiO₂": {"valence": -0.86, "conduction": 5.5}}, "G₀W₀ from HSE06, in the bulk crystal, on HSE06's scale, with no like correction to the defect's levels": {"known_error": "G₀W₀'s edges aren't shown to be better than the hybrids'. It has no vertex terms or vibrations, its gap of Si is 1.41 eV, or 26% over the 1.12 measured at room temperature, and a start from r²SCAN made seven crystals' gaps 6 to 15% narrower.", "β-Ga₂O₃": {"valence": -1.09, "conduction": 4.38}}}, "binding_energy_eV": {"against a free Cl atom": {"with both in charge +1": {"HSE06": 4.1, "HISS": 4.27, "r²SCAN": 4.3}, "with both in charge 0": {"HSE06": 2.23, "HISS": 2.4, "r²SCAN": 2.5}, "at the valence edge": {"HSE06": 1.46, "HISS": 0.98, "r²SCAN": 2.63}, "at mid-gap": {"HSE06": 3.56, "HISS": 3.65, "r²SCAN": 4.14}, "at the conduction edge": {"HSE06": 2.23, "HISS": 2.47, "r²SCAN": 2.69}}}, "reaction_energy_at_mid-gap_eV": {"exchanging atoms with Cl₂ molecules": {"HSE06": -2.26, "HISS": -2.45, "r²SCAN": -2.84}, "from HCl, giving off 1/2 H₂": {"HSE06": -1.28, "HISS": -1.43, "r²SCAN": -1.87}}, "effect on the gap of β-Ga₂O₃": {"bare, it has a deep level in the gap; with the passivant, it has a deep level in the gap": ["HSE06", "HISS", "TASK"], "bare, it has a deep level in the gap; with the passivant, it has the charge +1 across the gap, as a fixed charge or an ionised donor": ["r²SCAN"]}, "lowest_held_charges_as_the_Fermi_level_rises_through_that_gap": {"bare": {"HSE06": ["+2", "0"], "HISS": ["+2", "0"], "TASK": ["+2", "0"], "r²SCAN": ["+2", "0"]}, "passivated": {"HSE06": ["+1", "0"], "HISS": ["+1", "0", "−1"], "TASK": ["+1", "0"], "r²SCAN": ["+1"]}}, "charge_transition_levels_eV": {"bare": {"+2/+1, which are never the lowest together in HSE06": {"HSE06": 2.64, "HISS": 3.29, "TASK": 1.73, "r²SCAN": 1.68}, "+2/0": {"HSE06": 2.45, "HISS": 3.13, "TASK": 1.63, "r²SCAN": 1.54}, "+1/0, which are never the lowest together in HSE06": {"HSE06": 2.27, "HISS": 2.97, "TASK": 1.53, "r²SCAN": 1.4}}, "passivated": {"+1/0": {"HSE06": 4.14, "HISS": 4.84, "TASK": 3.52, "r²SCAN": 3.2}, "0/−1": {"HSE06": 4.49, "HISS": 5.28, "TASK": 4.23, "r²SCAN": 3.63}}}, "agreement_of_the_functionals": {"spread_of_the_binding_energy_at_mid-gap": "0.58 eV, or 16% of HSE06's binding energy", "all_give_the_reaction_with_the_elements_one_sign": true}, "bare_at_mid-gap_in_HSE06": [{"charge": "+2", "net_spin_moment_mu_B": 0, "atoms": [{"atom": "Ga57", "bonds_angstrom": {"O132": 1.809, "O144": 1.834, "O185": 1.859, "O245": 2.239}, "bond_angles_degrees": [83.0, 89.6, 105.5, 115.5, 130.0, 139.8], "iao_charge": 1.2, "iao_charge_in_the_clean_stack": 1.19}, {"atom": "Ga58", "bonds_angstrom": {"O203": 1.779, "O149": 1.85, "O138": 1.875, "O185": 1.913}, "bond_angles_degrees": [77.2, 93.9, 98.5, 107.2, 124.0, 161.2], "iao_charge": 1.19, "iao_charge_in_the_clean_stack": 1.16}, {"atom": "Ga48", "bonds_angstrom": {"O112": 1.894, "O121": 1.928, "O125": 1.929, "O110": 1.937, "O103": 1.937}, "iao_charge": 1.13, "iao_charge_in_the_clean_stack": 1.14}, {"atom": "Ga46", "bonds_angstrom": {"O108": 1.9, "O142": 1.911, "O113": 1.94, "O129": 2.007, "O102": 2.022}, "iao_charge": 1.13, "iao_charge_in_the_clean_stack": 1.12}, {"atom": "O124", "bonds_angstrom": {"Si165": 1.667, "Ga53": 2.1, "Ga47": 2.105}, "bond_angles_degrees": [93.5, 121.9, 131.0], "iao_charge": -0.82, "iao_charge_in_the_clean_stack": -0.82}], "distances_across_the_defect_angstrom": {"Ga57–Ga58": 3.45, "Ga58–Ga48": 4.0, "Ga57–Ga48": 4.34}, "new_bonds_angstrom": {"Ga57–O245": 2.24, "O138–Si152": 1.92}, "broken_bonds_angstrom": {"Ga46–O124": 2.55}, "largest_move_of_a_host_atom_angstrom": {"within 5 Å": 0.8, "beyond": 0.34}, "localised_orbitals": [{"eV": 4.01, "spin": "both", "filling": 0.0, "share_on_the_near_atoms": 0.47, "largest_shares": {"Ga57": 0.11, "Ga58": 0.08, "O185": 0.06, "O144": 0.04}}, {"eV": 5.39, "spin": "both", "filling": 0.0, "share_on_the_near_atoms": 0.39, "largest_shares": {"Ga57": 0.11, "Ga58": 0.07, "O185": 0.04, "Ga48": 0.03}}], "included_correction_for_periodic_images_eV": 0.27}], "passivated_in_HSE06": [{"charge": "+1", "net_spin_moment_mu_B": 0, "atoms": [{"atom": "Cl250", "bonds_angstrom": {"Ga57": 2.264, "Ga58": 2.302}, "bond_angles_degrees": [84.0], "iao_charge": -0.02}], "new_bonds_angstrom": {"Ga57–Cl250": 2.26, "Ga58–Cl250": 2.3}, "largest_move_of_a_host_atom_angstrom": {"within 5 Å": 0.33, "beyond": 0.15}, "included_correction_for_periodic_images_eV": 0.06, "near_atoms_angstrom": {"Cl250": [-0.02, 0.04, 0.11], "Ga57": [2.21, -0.19, -0.17], "Ga58": [-0.04, -2.25, -0.02], "Ga48": [-0.93, 0.91, -2.24], "O185": [1.93, -1.93, 0.63], "O125": [-0.47, 2.51, -1.23], "O121": [-2.52, 0.37, -1.29], "O144": [2.36, 1.61, -0.59], "O149": [-1.78, -2.38, -0.8], "O203": [-0.6, -2.69, 1.63], "O103": [0.82, 1.23, -3.04], "O196": [-1.61, -0.48, 2.94], "O110": [-1.24, -0.79, -3.17], "Si171": [-0.64, -1.8, 2.94], "O138": [0.89, -3.23, -1.27], "Ga47": [1.24, 2.78, -1.92], "O132": [3.18, -1.05, -1.4]}}, {"charge": "0", "net_spin_moment_mu_B": 1, "atoms": [{"atom": "Cl250", "bonds_angstrom": {"Ga58": 2.257, "Ga57": 2.396, "Ga48": 2.568}, "bond_angles_degrees": [86.2, 109.5, 115.2], "iao_charge": -0.05}, {"atom": "Ga57", "bonds_angstrom": {"O132": 1.866, "O144": 2.034, "O185": 2.112, "Cl250": 2.396}, "bond_angles_degrees": [80.0, 82.2, 82.8, 96.6, 112.8, 160.7], "iao_charge": 0.7, "iao_charge_in_the_clean_stack": 1.19}], "new_bonds_angstrom": {"Ga48–Cl250": 2.57, "Ga57–Cl250": 2.4, "Ga58–Cl250": 2.26}, "largest_move_of_a_host_atom_angstrom": {"within 5 Å": 0.65, "beyond": 0.25}, "hirshfeld_spins": {"Ga57": 0.52}, "hyperfine_couplings_MHz": [{"atom": "Ga57", "isotope": "Ga-69", "isotropic": 5963.7, "principal_values": [5889.9, 5897.0, 6104.3]}, {"atom": "O144", "isotope": "O-17", "isotropic": -113.0, "principal_values": [-131.3, -104.2, -103.5]}, {"atom": "O185", "isotope": "O-17", "isotropic": -67.3, "principal_values": [-87.1, -57.5, -57.3]}, {"atom": "O245", "isotope": "O-17", "isotropic": -68.7, "principal_values": [-81.8, -62.2, -62.1]}], "localised_orbitals": [{"eV": 3.26, "spin": "up", "filling": 1.0, "share_on_the_near_atoms": 0.78, "largest_shares": {"Ga57": 0.49, "O144": 0.08, "O185": 0.08, "O245": 0.08}}], "included_correction_for_periodic_images_eV": 0.0}, {"charge": "−1", "net_spin_moment_mu_B": 0, "atoms": [{"atom": "Cl250", "bonds_angstrom": {"Ga58": 2.22, "Ga48": 2.475, "Ga57": 2.608}, "bond_angles_degrees": [85.0, 112.2, 125.8], "iao_charge": -0.07}, {"atom": "Ga57", "bonds_angstrom": {"O132": 2.001, "O185": 2.215, "Cl250": 2.608}, "bond_angles_degrees": [77.2, 79.4, 97.2], "iao_charge": 0.33, "iao_charge_in_the_clean_stack": 1.19}, {"atom": "O144", "bonds_angstrom": {"Ga56": 1.753, "Ga47": 1.83}, "bond_angles_degrees": [106.1], "iao_charge": -0.78, "iao_charge_in_the_clean_stack": -0.75}], "new_bonds_angstrom": {"Ga48–Cl250": 2.48, "Ga57–Cl250": 2.61, "Ga58–Cl250": 2.22}, "broken_bonds_angstrom": {"Ga57–O144": 2.39}, "largest_move_of_a_host_atom_angstrom": {"within 5 Å": 1.01, "beyond": 0.43}, "localised_orbitals": [{"eV": 3.65, "spin": "both", "filling": 1.0, "share_on_the_near_atoms": 0.76, "largest_shares": {"Ga57": 0.51}}], "included_correction_for_periodic_images_eV": 0.09}], "higher_forms_with_the_passivant": {"charge −1": {"r²SCAN": [{"eV_higher": 0.44, "net_spin_moment_mu_B": 0, "new_bonds_angstrom": {"Ga38–O103": 2.06, "Ga42–O144": 2.0, "Ga48–O144": 1.94, "Ga56–Ga57": 2.43, "Ga57–Cl250": 2.31, "Ga58–Cl250": 2.37}, "broken_bonds_angstrom": {"Ga48–O103": 2.86, "Ga56–O144": 3.45, "Ga57–O185": 3.16, "Ga59–O220": 2.92}}]}}, "charges_tried_and_not_held_with_the_passivant": {"r²SCAN": {"+3": "a hole lay in the stack's own filled states, wholly or in part", "+2": "the charge or a change of bonds went elsewhere in the stack"}}, "run_times": ["r²SCAN relaxation in our DFT code (249 atoms): 51 s on 16 vCPUs (AMD EPYC).", "search of the defect's forms with the learned potential PET-MAD, 4 runs (248 to 249 atoms): 136 to 199 s each on 16 vCPUs (AMD EPYC, Intel Xeon).", "r²SCAN single point with a search for lower states in our DFT code (249 atoms): 101 s on 16 vCPUs (AMD EPYC).", "r²SCAN rough single points on the proposed forms in our DFT code, 7 runs (248 to 249 atoms): 67 to 187 s each on 16 vCPUs (AMD EPYC, AMD EPYC 9755, Intel Xeon).", "r²SCAN relaxation in our DFT code, 33 runs (248 to 249 atoms): 11 to 30 s each on one H100.", "relaxations with a learned potential, and not DFT, 12 runs (248 to 249 atoms): 4 to 18 s each on one shared H100.", "r²SCAN single point with a search for lower states in our DFT code, 6 runs (248 to 249 atoms): 11 to 14 s each on one H100.", "HSE06 relaxation in our DFT code (249 atoms): 293 s on 16 vCPUs (AMD EPYC).", "HSE06 single point with a search for lower states in our DFT code (249 atoms): 37 s on one H200.", "HSE06 relaxation in our DFT code, 7 runs (248 to 249 atoms): 15 to 29 s each on one H100.", "HSE06 single point with a search for lower states in our DFT code, 6 runs (248 to 249 atoms): 34 to 42 s each on one H100.", "HISS single point with a search for lower states in our DFT code, 7 runs (248 to 249 atoms): 49 to 61 s each on one H100.", "TASK single point with a search for lower states in our DFT code, 6 runs (248 to 249 atoms): 12 to 16 s each on one H100.", "TASK single point with a search for lower states in our DFT code (249 atoms): 143 s on 16 vCPUs (AMD EPYC)."]}